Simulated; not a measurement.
{"formula": "HgCdTe2", "space_group": "P-4m2", "property": "point defect", "of": {"defect": "La on Hg's site"}, "method": {"name": "r²SCAN+rVV10 supercell at one k-point, searched from several starting structures in PBEsol, corrected for its size, and set against HSE06's band edges", "program": "VASP 6.6.1, with our DFT code for the band edges and the permittivity, and pydefect 0.10.1 for the correction", "known_error": "Twenty donors' levels were 0.15 eV from measured ones on average, but the seven deeper than 0.1 eV were 0.4 off and the worst 1.4; formation energies were 0.5 eV off for Schottky and Frenkel pairs, nearly all in halides, and a like calculation of neutral oxygen vacancies was 0.8 eV off."}, "notes": ["Charges from +1 to −1 were calculated, in a supercell of 48 atoms whose images lie 12.2 Å apart. There, at one mean-value k-point, away from Γ, VASP relaxed ten defect structures with PBEsol, and then, with r²SCAN+rVV10, the best at each charge that the defect held. A relaxation stops, often at its first step in the second functional, once it is predicted to gain under 4 meV more in the first or 8 meV in the second, and that gain is counted. One that runs out of steps may have up to 50 meV left. The size correction (after Kumagai and Oba) uses a static permittivity of 15.3 to 17.5 by axis. Across a direct gap of only 0.34 eV that permittivity may be too large, and so the correction too small.", "Where La has a partly filled d or f shell, its levels are less sure, since r²SCAN misplaces such a shell.", "The remaining notes are on the crystal's structure and ground state.", "The ground state's two gaps alone don't show whether spin–orbit coupling has inverted the bands.", "With spin–orbit coupling a gap in r²SCAN+rVV10 is usually too narrow, unless the bands are inverted, so it needn't be nearer the real one than the gap without."], "caution": "Some of these results are doubtful; see the notes after them.", "values": {"stable_charges": null, "transition_levels": null, "formation_energy_with_fermi_level_at_valence_band_top_eV": null, "formation_energy_with_fermi_level_in_mid_gap_eV": null}, "structure": {"cell": {"a": 4.615, "c": 6.511}, "sites": [["Hg", "1a", 0, 0, 0], ["Cd", "1c", 0.5, 0.5, 0.5], ["Te", "2g", 0, 0.5, 0.2511]], "relaxed_in": "r²SCAN+rVV10", "starting_structure": "an ordered model of a disordered alloy, made by putting other elements into a structure from the Materials Project or the Crystallography Open Database and relaxing it with the learned potential PET-OMat"}, "ground_state": {"method": "r²SCAN+rVV10", "program": "our DFT code", "energy_above_hull_meV_per_atom": 5, "magnetic_order": "none"}, "notes_on_the_results": {"notes": ["The band edges are HSE06's, by our DFT code, 0.7 eV apart. Aligned by the mean electrostatic potential, HSE06's valence-band top lies 0.21 eV below r²SCAN+rVV10's, and its conduction-band bottom 0.22 eV above r²SCAN+rVV10's, whose gap is 0.29 eV with the supercell's settings. These values leave out spin–orbit coupling, which narrows the ground state's gap by 0.24 eV. Unless it is said below, a deep level stays put while those edges move, so its depth changes by that edge's shift.", "The defect's levels aren't settled, since at a charge of −1 the whole cell rearranged. Started from the same rearrangement, the perfect supercell gains nothing that matters in PBEsol, so the rearrangement is the defect's own, and reaches too far for this cell.", "The study goes on without counting those runs of the defect, so none of the numbers below is settled. That leaves no calculated state at a charge of −1, though one there may be stable. It may lie far lower, so any formation energy below may be far too high, and any charge beyond those that were calculated is a guess. As the Fermi level rises through the gap, the defect's charge goes from +1 to 0. (+1/0) is shallow: no deeper state of its electron was found, and a hydrogen-like model with a calculated band mass of 0.063 free-electron masses binds it by under 0.01 eV.", "At a charge of +1, it has 6 Te at 3.10 to 3.43 Å, 1 Hg at 3.37 Å and 2 Cd at 3.41 Å, where Hg had 4 Te at 2.83 Å, and lies 2.4 Å off the site.", "Formation energy, not settled: 1.20 eV with the Fermi level in mid-gap (0.84 eV at the valence-band top and 1.56 eV at the conduction-band bottom), under the conditions of growth that favour the defect most, with chemical potentials, counted from the elements at 0 K, of −4.28 eV for La and 0.00 eV for Hg, in equilibrium with elemental Hg, solid CdTe from the Materials Project and solid LaTe₂ from the Materials Project. These energies put the crystal 5 meV per atom above its competing phases of other formulas, which is within the functional's error, so it is taken as level with them, which narrows the chemical potentials' range or fixes them.", "These further numbers aren't settled. A state at a charge of −1 isn't counted, since the whole cell rearranged. If it is counted, then by r²SCAN+rVV10's own states, at +1 and −1, the uncounted state at a charge of −1 misses being stable by 0.65 eV.", "At a charge of +1 it has moved so far that it is really an interstitial beside a vacancy. A DX centre isn't ruled out, since the search has missed that deep state of charge −1 in other such donors. With so narrow a gap in r²SCAN the bands are far from parabolic, so the band mass is rough, and so is a shallow level's depth. Only the nearest neighbours are listed, so longer bonds may be left out.", "Another form of this crystal is 1 meV per atom lower, so this one may be unstable to a distortion that this supercell can't hold.", "The remaining notes are on the crystal's structure and ground state.", "In r²SCAN+rVV10, a gap as narrow as this crystal's is often half the real one, or less."]}, "run_times": {"this_property": ["Our DFT code, r²SCAN single point, 2 runs (4 atoms): 6 s (64 k-points) and 9 s (256 k-points) on 4 vCPUs (AMD EPYC).", "Our DFT code, r²SCAN single point with band energies, 4 runs (4 atoms): from 7 s (150 k-points, bands at 3 k-points) to 12 s (150 k-points, bands at 90 k-points) on 4 vCPUs (AMD EPYC), summing to 34 s.", "Our DFT code, HSE06 single point (4 atoms, 108 k-points): 16 s on 16 vCPUs (AMD EPYC).", "Our DFT code, r²SCAN DFPT Γ-point phonons, permittivity and Born charges with their ground state (4 atoms, 256 k-points, 1,372-point k-mesh for the density and further k-points of its own for the field's response): 25 s on 16 vCPUs (AMD EPYC).", "pydefect, finite-size charge corrections, 11 runs: 2 to 3 s each on 4 vCPUs, summing to 25 s.", "Its runs, timed or not, include those on the perfect crystal, and any on an element, but not those behind its hull of competing phases."]}}